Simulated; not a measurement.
{"reaction": "[Al(H₂O)₆]³⁺ + P₂O₇⁴⁻ ⇌ [Al(HP₂O₇)(OH)(H₂O)₃]⁻ + 2 H₂O", "what": "Binding of P₂O₇⁴⁻, to give Al(III) with 1 × pyrophosphate, at a net charge of −1", "ligand": {"name": "pyrophosphate", "as_a_neutral_molecule": "H₄P₂O₇", "SMILES_without_its_movable_protons,_and_with_its_donors_numbered": "[O-:1]P([O-:2])(=[O:3])OP([O-:4])([O-:5])=[O:6]"}, "about": "An equilibrium in water at 25 °C and infinite dilution, of the sort that decides what wet etches, cleans and polishes dissolve and keep in solution. A complex here has one central atom, and is given in its lowest form found, with whatever number of bound waters that has. Ions and ligands are crossed to fill series, so many of these species would really precipitate, polymerise or react further, or form too slowly to be seen, and none of that is considered.", "series": ["Binding of P₂O₇⁴⁻, to give M(III) with 1 × pyrophosphate, at a net charge of −1", "Binding of L, with a charge of −4, to give Al(III) with 1 × L, at a net charge of −1", "Binding of P₂O₇⁴⁻, to give Al(III) with n × pyrophosphate, at a net charge of +3 − 4n"], "method": {"solvent": "There are two models of the water, both inside a continuum. The fuller one gives each solute 12 explicit outer waters, beyond any that are bound to its centre. The other has no outer waters. The continuum has no hydrogen bonds, and hydrates small or highly charged ions too weakly, so without outer waters a reaction that neutralises charge is often too favourable by many powers of ten.", "structures": "The learned potential OrbMol-v2, with a cheap continuum and corrections from DFT, searched the number of bound waters, the donors, the protons' places, the shape and the conformation. The lowest forms were then relaxed in B3LYP-D4 by PySCF, in C-PCM water with SMD's radii, with def2-SVP on H to F, def2-TZVP on heavier atoms (less the main groups' f functions), and diffuse functions on N, chalcogens and halogens. They were ranked by their free energy in ωB97M-V, the main method, less 8 kJ/mol for each bound water, which is our estimate of its gain from outer waters. The lowest was given outer waters, as were any close second and any likely form with one or two more bound waters, which may last only among outer ones. The lowest of those was then taken, by that method and the potential's vibrations, or by DFT's own where those were in doubt. It's used in every method. The model with no outer waters uses the form from which that cluster was begun, which needn't be its own lowest. Except under its clusters, a species is described below as it is with no outer waters.", "outer_waters": "The learned potential searched about 250 arrangements of the outer waters on that form, and B3LYP-D4 relaxed the whole of the likeliest cluster in which the solute keeps its protons and ligands. Its vibrations are from one-sided differences of DFT's forces, less the potential's estimate of their anharmonic error. A solute X has the chemical potential of X(H₂O)₁₂, less that of (H₂O)₁₂ at a twelfth of the liquid's concentration. One minimum so stands for the liquid's many arrangements. Bound waters may come off as it relaxes, which leaves more than 12 outer ones, and those further ones are subtracted at water's own chemical potential. The solute's conformation isn't searched again among the waters, so it may keep an inner hydrogen bond that they would really open. A free ligand, or an ion with only water's ligands, usually has the mean of two or three independent searches. Any CCSD(T) value with outer waters is ωB97M-V's, plus what CCSD(T) changes in the reaction without them, in which each proton is for this counted as H₃O⁺ less H₂O. There is none if a species has another form among the waters.", "free_energies": "All methods share the terms for nuclear motion: a rigid rotor with B3LYP-D4's unscaled harmonic vibrations, from differences of its forces, with Grimme's free-rotor entropy for modes under about 100 cm⁻¹. Small imaginary wavenumbers, which waters' nearly free turns often give, count as real. The terms include the spin's multiplicity and the symmetry number, which for a complex and its clusters is that of its donors on the nearest ideal polyhedron, halved if it's chiral and its ligand isn't. A linear complex has the whole molecule's, if that is larger. Other forms, conformers and orbital degeneracy aren't counted. Solutes are at 1 mol/L, and water is the pure liquid.", "energies": "Final energies are single points by PySCF, in the def2-TZVPD basis with density fitting, in SMD's continuum of water at 25 °C, with SMD18's radii for Br and I and at least 2 Å for each metal. Elements past Kr have def2's scalar-relativistic core potentials, and there is no other relativity, no spin–orbit coupling and no counterpoise correction. The second continuum is C-PCM, with 1.2 times the van der Waals radii (1.32 Å for H, and at least 2.4 Å for metals) and no surface tensions. The values in a vacuum are on the same structures. There most ions with two or more negative charges don't bind their last electrons, which only the basis holds in.", "water": "With outer waters, a water molecule's chemical potential is the step from (H₂O)₁₂ to (H₂O)₁₃, by the means of about 16 searches of each. Without them, it's that of one molecule in the continuum, at 55.34 mol/L.", "properties": "Charges, spins and Wiberg's bond orders are of ωB97M-V's orbitals in SMD, in intrinsic atomic orbitals that are built on the free atoms' Hartree–Fock orbitals. The frontier levels are that calculation's too, where the lowest empty one is often a diffuse state, and the dipole is about the centre of mass.", "tests": "Of 464 species that were searched again with twice the starts, 13 came out over 14 kJ/mol lower with outer waters, which is 2.5 powers of ten in a constant, and 13 as much higher. The largest fall was 25 kJ/mol. Of 925 searches of outer waters on ions that had several, 1 ended over 25 kJ/mol above their middle one, or the lower of two. Such a stray is left out, but wouldn't be noticed in a complex with a ligand, which nearly always has only one. In 189 reactions with no outer waters, ωB97M-V/def2-QZVPPD was 2.9 kJ/mol from the main method on average (4.2% of their free energies' mean size). In 189 reactions with no outer waters, ωB97M-V by Psi4 was 0.9 kJ/mol from the main method on average (1.3% of their free energies' mean size).", "runs": "The runs below include those on rival forms, whose warnings needn't apply to the forms that are used."}, "results": [{"model": "with 12 outer waters", "equation": "[Al(H₂O)₆]³⁺ + P₂O₇⁴⁻ ⇌ [Al(HP₂O₇)(OH)(H₂O)₃]⁻ + 2 H₂O", "known_error": "Against 553 binding constants that were measured, or follow from measured constants, ωB97M-V's values with 12 outer waters were 2.5 powers of ten off on average (50% of their mean size), with a mean error of +1.8. The other methods' average misses were: PBE0-D3(BJ) 3.3, r²SCAN-D4 2.9, CCSD(T) 2.5 (on 131). Between like-charged cases that differ only in the ion or the ligand, the 2741 changes were off by 67% of their measured mean size, and 92% of the 1754 of a power of ten or more had the right sign. Within one oxidation state, the 2708 changes were off by 67% of their measured mean size, and 92% of the 1736 of a power of ten or more had the right sign. The check of ωB97M-V, whose marks were 2 powers of ten, 50% and 85%, was missed. For the 172 with a ligand that we class, like this one, as binding by two donors, the mean error was +2.3, with a standard deviation of 1.8. For the 6 with this case's charges, the mean error was +11.4, with a standard deviation of 2.8. For the 10 with this ion, the mean error was +3.8, with a standard deviation of 4.7. For the 2 with this ligand, the mean error was +4.5.", "scatter": "Independent searches of one solute's outer waters scatter by about 6 kJ/mol, which here is a standard deviation of about 1.3 in the value.", "log₁₀ K of binding": {"ωB97M-V": 15.0, "PBE0-D3(BJ)": 17.0, "r²SCAN-D4": 15.3}, "agreement": "The 3 methods agree in sign, and span 2.0, or 13% of ωB97M-V's value. They share the structures and the model of the water, whose errors aren't in that spread."}, {"model": "with no outer waters", "equation": "[Al(H₂O)₆]³⁺ + P₂O₇⁴⁻ ⇌ [Al(HP₂O₇)(OH)(H₂O)₃]⁻ + 2 H₂O", "known_error": "Against 553 binding constants that were measured, or follow from measured constants, ωB97M-V's values with no outer waters were 9.3 powers of ten off on average (185% of their mean size), with a mean error of +9.3. The other methods' average misses were: PBE0-D3(BJ) 10.0, r²SCAN-D4 10.1, LC-ωPBE-D3(BJ) 10.4, CCSD(T) 9.1 (on 188). Between like-charged cases that differ only in the ion or the ligand, the 2741 changes were off by 121% of their measured mean size, and 93% of the 1754 of a power of ten or more had the right sign. Within one oxidation state, the 2708 changes were off by 120% of their measured mean size, and 93% of the 1736 of a power of ten or more had the right sign. The check of ωB97M-V, whose marks were 2 powers of ten, 50% and 85%, was missed. For the 172 with a ligand that we class, like this one, as binding by two donors, the mean error was +9.8, with a standard deviation of 4.6. For the 6 with this case's charges, the mean error was +37.6, with a standard deviation of 11.6. For the 10 with this ion, the mean error was +20.4, with a standard deviation of 11.9. For the 2 with this ligand, the mean error was +19.2.", "log₁₀ K of binding": {"ωB97M-V": 46.2, "PBE0-D3(BJ)": 48.0, "r²SCAN-D4": 47.4, "LC-ωPBE-D3(BJ)": 47.2}, "agreement": "The 4 methods agree in sign, and span 1.8, or 4% of ωB97M-V's value. They share the structures and the model of the water, whose errors aren't in that spread.", "in_another_continuum": {"ωB97M-V in C-PCM": 73.1}}], "free_energy's_parts_kJ_per_mol": {"ωB97M-V energy in a vacuum": -4842.6, "ωB97M-V SMD solvation": 4588.1, "B3LYP-D4 nuclear motion, with spin and symmetry": -9.0, "total with no outer waters": -263.5, "ωB97M-V change to the model with outer waters": 177.7, "total with 12 outer waters": -85.7}, "species": [{"species": "[Al(H₂O)₆]³⁺", "spin": "singlet", "coordination_number": 6, "shape": "octahedral", "bonds_to_the_centre": [{"donor": "H₂O", "B3LYP-D4_lengths_Å": [1.901, 1.901, 1.902, 1.902, 1.902, 1.903], "ωB97M-V_bond_orders": [0.38, 0.38, 0.38, 0.38, 0.37, 0.38]}], "ωB97M-V_charges_e": {"Al": 1.6, "H₂O, on average": 0.23}, "most_positive_proton": {"on": "O", "ωB97M-V_charge_e": 0.462, "B3LYP-D4_bond_length_Å": 0.973}, "ωB97M-V_levels_eV": {"highest filled": -13.354, "lowest empty": 0.156}, "ωB97M-V_dipole_D": 2.11, "ωB97M-V_SMD_solvation_energy_kJ_per_mol": -1971.8, "B3LYP-D4_zero_point_energy_kJ_per_mol": 400.5, "B3LYP-D4_symmetric_stretch_of_the_bonds_to_the_centre_cm⁻¹": 475, "symmetry_number": 24, "searched": {"relaxations by the learned potential": 264, "constitutions ranked by DFT": 7, "forms that DFT began to relax": 2}, "its_clusters_with_outer_waters": [{"hydrogen_bonds_given_to_the_outer_waters": 12, "hydrogen_bonds_taken_from_them": 1, "ωB97M-V_charge_on_them_e": 1.05, "B3LYP-D4_bonds_to_the_centre_Å": {"H₂O": [1.897, 1.899, 1.904, 1.906, 1.91, 1.936]}, "ωB97M-V_chemical_potential_less_that_with_no_outer_waters_kJ_per_mol": -100.9}, {"hydrogen_bonds_given_to_the_outer_waters": 12, "hydrogen_bonds_taken_from_them": 1, "ωB97M-V_charge_on_them_e": 1.06, "B3LYP-D4_bonds_to_the_centre_Å": {"H₂O": [1.897, 1.903, 1.908, 1.912, 1.913, 1.917]}, "ωB97M-V_chemical_potential_less_that_with_no_outer_waters_kJ_per_mol": -102.1}, {"hydrogen_bonds_given_to_the_outer_waters": 12, "hydrogen_bonds_taken_from_them": 1, "ωB97M-V_charge_on_them_e": 1.04, "B3LYP-D4_bonds_to_the_centre_Å": {"H₂O": [1.903, 1.906, 1.907, 1.907, 1.916, 1.925]}, "ωB97M-V_chemical_potential_less_that_with_no_outer_waters_kJ_per_mol": -100.4}]}, {"species": "P₂O₇⁴⁻", "spin": "singlet", "ωB97M-V_most_negative_donor's_charge_e": -1.22, "ωB97M-V_levels_eV": {"highest filled": -8.695, "lowest empty": 1.201}, "ωB97M-V_dipole_D": 1.78, "ωB97M-V_SMD_solvation_energy_kJ_per_mol": -3196.1, "B3LYP-D4_zero_point_energy_kJ_per_mol": 72.6, "symmetry_number": 2, "searched": {"relaxations by the learned potential": 220, "constitutions ranked by DFT": 1, "forms that DFT began to relax": 5}, "its_clusters_with_outer_waters": [{"hydrogen_bonds_given_to_the_outer_waters": 0, "hydrogen_bonds_taken_from_them": 14, "ωB97M-V_charge_on_them_e": -1.09, "ωB97M-V_chemical_potential_less_that_with_no_outer_waters_kJ_per_mol": -116.8}, {"hydrogen_bonds_given_to_the_outer_waters": 0, "hydrogen_bonds_taken_from_them": 16, "ωB97M-V_charge_on_them_e": -1.15, "ωB97M-V_chemical_potential_less_that_with_no_outer_waters_kJ_per_mol": -116.4}, {"hydrogen_bonds_given_to_the_outer_waters": 0, "hydrogen_bonds_taken_from_them": 14, "ωB97M-V_charge_on_them_e": -1.08, "ωB97M-V_chemical_potential_less_that_with_no_outer_waters_kJ_per_mol": -119.3}]}, {"species": "[Al(HP₂O₇)(OH)(H₂O)₃]⁻", "spin": "singlet", "coordination_number": 6, "shape": "octahedral", "opposite_each_other": ["H₂O and OH", "H₂O and phosphoryl O of HP₂O₇", "H₂O and phosphoryl O of HP₂O₇"], "bonds_to_the_centre": [{"donor": "phosphoryl O of HP₂O₇", "B3LYP-D4_lengths_Å": [1.853, 1.892], "ωB97M-V_bond_orders": [0.46, 0.43]}, {"donor": "OH", "B3LYP-D4_lengths_Å": [1.831], "ωB97M-V_bond_orders": [0.5]}, {"donor": "H₂O", "B3LYP-D4_lengths_Å": [1.968, 1.972, 1.977], "ωB97M-V_bond_orders": [0.33, 0.34, 0.33]}], "ωB97M-V_charges_e": {"Al": 1.44, "HP₂O₇": -2.4, "OH": -0.54, "H₂O, on average": 0.17}, "the_ligands'_movable_protons_are_on": {"phosphoryl O": 1}, "most_positive_proton": {"on": "O", "ωB97M-V_charge_e": 0.447, "B3LYP-D4_bond_length_Å": 0.972}, "ωB97M-V_levels_eV": {"highest filled": -10.041, "lowest empty": 0.545}, "ωB97M-V_dipole_D": 28.96, "ωB97M-V_SMD_solvation_energy_kJ_per_mol": -518.3, "B3LYP-D4_zero_point_energy_kJ_per_mol": 349.8, "symmetry_number": 1, "searched": {"relaxations by the learned potential": 264, "constitutions ranked by DFT": 32, "forms that DFT began to relax": 9}, "other_forms": [{"form": "[Al(H₂P₂O₇)(OH)₂(H₂O)₂]⁻", "spin": "singlet", "shape": "octahedral", "donors": {"phosphoryl O of H₂P₂O₇": 2, "H₂O": 2, "OH": 2}, "the_ligands'_movable_protons_are_on": {"phosphoryl O": 2}, "free_energy_above_it_with_no_outer_waters_kJ_per_mol": {"ωB97M-V": 7.5, "PBE0-D3(BJ)": 5.3, "r²SCAN-D4": 3.7, "LC-ωPBE-D3(BJ)": 6.7}}], "B3LYP-D4_harmonic_wavenumbers_cm⁻¹": "73 104 119 139 165 179 194 201 211 219 245 246 266 278 282 302 324 341 348 370 378 388 421 429 444 452 455 469 488 516 552 584 592 611 683 692 694 725 778 861 899 977 994 1017 1025 1049 1184 1216 1375 1571 1585 1612 2525 2893 3739 3740 3797 3813 3813 3832", "B3LYP-D4_atoms_Å": "Al 0.000 0.000 0.000; O -0.429 0.848 1.636; P -0.795 2.337 1.707; O -1.019 2.925 3.048; O 0.327 3.113 0.902; O -2.141 2.504 0.837; P -2.607 1.510 -0.415; O -1.252 0.977 -0.955; O -3.383 0.369 0.216; O -3.332 2.388 -1.380; O 1.335 1.175 -0.434; O -1.418 -1.330 0.331; O 0.465 -1.146 -1.531; O 1.161 -1.203 1.056; H 2.218 0.952 -0.112; H 0.842 2.447 0.300; H -2.297 -0.825 0.361; H -1.351 -1.846 1.150; H -0.226 -1.720 -1.903; H 0.903 -0.707 -2.279; H 1.518 -0.840 1.884; H 1.894 -1.654 0.607", "its_clusters_with_outer_waters": [{"hydrogen_bonds_given_to_the_outer_waters": 4, "hydrogen_bonds_taken_from_them": 9, "ωB97M-V_charge_on_them_e": -0.17, "B3LYP-D4_bonds_to_the_centre_Å": {"phosphoryl O of HP₂O₇": [1.892, 1.909], "OH": [1.882], "H₂O": [1.927, 1.931, 1.934]}, "ωB97M-V_chemical_potential_less_that_with_no_outer_waters_kJ_per_mol": -59.0}], "the_first_cluster's_B3LYP-D4_atoms_Å": "Al 0.000 0.000 0.000; O 0.375 1.163 1.466; P -0.088 2.626 1.524; O 0.414 3.439 2.658; O 0.239 3.260 0.123; O -1.699 2.560 1.608; P -2.609 1.363 0.941; O -1.708 0.793 -0.184; O -2.812 0.313 2.022; O -3.852 2.023 0.427; O 0.709 1.235 -1.230; O -0.794 -1.297 1.196; O -0.316 -1.295 -1.392; O 1.717 -0.809 0.355; H 1.672 1.178 -1.311; H 0.468 2.478 -0.571; H -1.550 -0.889 1.684; H -0.233 -1.792 1.859; H -1.230 -1.716 -1.371; H -0.220 -0.923 -2.301; H 2.430 -0.226 0.774; H 2.134 -1.336 -0.344; O 0.737 0.041 3.969; H 0.658 0.373 3.046; H -0.159 0.244 4.335; O -5.763 0.183 -0.494; H -5.381 -0.613 -0.074; H -5.144 0.891 -0.211; O -3.765 3.078 -2.092; H -3.857 2.771 -1.157; H -3.479 2.258 -2.547; O -0.178 0.333 -3.592; H 0.469 0.329 -4.313; H 0.224 0.857 -2.848; O -2.842 0.453 -2.680; H -2.042 0.410 -3.240; H -2.469 0.597 -1.779; O -2.803 -2.178 -1.523; H -3.052 -1.379 -2.032; H -3.276 -2.086 -0.663; O 0.607 -2.511 3.100; H 0.756 -1.638 3.550; H 1.485 -2.804 2.812; O -4.199 -1.784 0.847; H -4.437 -2.498 1.457; H -3.740 -1.100 1.389; O -1.889 0.630 4.570; H -2.250 0.564 3.650; H -1.997 1.561 4.813; O 2.668 2.085 3.684; H 2.123 1.359 4.054; H 1.982 2.701 3.342; O 3.518 0.760 1.419; H 4.343 0.316 1.667; H 3.224 1.243 2.235; O -1.560 4.713 -1.581; H -1.007 4.213 -0.950; H -2.316 4.116 -1.786"}], "run_times": ["a search by a learned potential (OrbMol-v2, with a cheap continuum), with single points by B3LYP-D4 in C-PCM water in PySCF, 2 runs (3 to 22 atoms): 18 to 154 s each on 8 vCPUs (AMD EPYC).", "relaxation of the likeliest forms by B3LYP-D4 in C-PCM water, in PySCF, 2 runs (9 to 19 atoms): 181 to 200 s each on 8 vCPUs (AMD EPYC).", "a search by a learned potential (OrbMol-v2, with a cheap continuum), with single points and forces by B3LYP-D4 in C-PCM water in PySCF (22 atoms): 209 s on 8 vCPUs (AMD EPYC).", "relaxation of the likeliest forms by B3LYP-D4 in C-PCM water, in PySCF (3 atoms): 17 s on 4 vCPUs (AMD EPYC).", "vibrations by B3LYP-D4 in C-PCM water, in PySCF, 2 runs (3 to 9 atoms): 5 to 274 s each on 4 vCPUs (AMD EPYC).", "def2-TZVPD single points in PySCF, in four functionals in SMD water, and in ωB97M-V also in C-PCM and a vacuum, 5 runs (3 to 19 atoms): 11 to 434 s each on 4 vCPUs (AMD EPYC).", "vibrations by B3LYP-D4 in C-PCM water, in PySCF, 3 runs (19 to 22 atoms): 289 to 1,009 s each on 16 vCPUs (AMD EPYC, Intel Xeon).", "a search of outer waters by a learned potential (OrbMol-v2, with a cheap continuum), 8 runs (45 to 58 atoms): 717 to 1,331 s each on 32 vCPUs (AMD EPYC, Intel Xeon).", "relaxation with outer waters by B3LYP-D4 in C-PCM water, in PySCF, 6 runs (45 to 55 atoms): 872 to 1,776 s each on 16 vCPUs (AMD EPYC, Intel Xeon).", "vibrations with outer waters by B3LYP-D4 in C-PCM water, in PySCF, 15 runs (45 to 58 atoms): 1,165 to 3,811 s each on 32 vCPUs (AMD EPYC, Intel Xeon).", "def2-TZVPD single points in PySCF, in three functionals in SMD water, 6 runs (45 to 55 atoms): 686 to 2,255 s each on 16 vCPUs (AMD EPYC, Intel Xeon).", "a search by a learned potential (OrbMol-v2, with a cheap continuum), with single points by B3LYP-D4 in C-PCM water in PySCF (9 atoms): 36 s on 16 vCPUs (Intel Xeon).", "a search by a learned potential (OrbMol-v2, with a cheap continuum), with single points and forces by B3LYP-D4 in C-PCM water in PySCF (25 atoms): 674 s on 16 vCPUs (AMD EPYC).", "relaxation of the likeliest forms by B3LYP-D4 in C-PCM water, in PySCF (25 atoms): 696 s on 16 vCPUs (AMD EPYC).", "def2-TZVPD single points in PySCF, in four functionals in SMD water, and in ωB97M-V also in C-PCM and a vacuum, 4 runs (22 to 25 atoms): 668 to 946 s each on 8 vCPUs (Intel Xeon).", "relaxation with outer waters by B3LYP-D4 in C-PCM water, in PySCF, 2 runs (58 atoms): 1,174 to 1,421 s each on 32 vCPUs (AMD EPYC, Intel Xeon).", "def2-TZVPD single points in PySCF, in three functionals in SMD water, 2 runs (58 atoms): 955 to 993 s each on 32 vCPUs (AMD EPYC)."]}